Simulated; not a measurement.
{"formula": "Ca3As4", "space_group": "Fdd2", "property": "Bader charges", "method": {"name": "r²SCAN+rVV10, with Bader's analysis of the density", "program": "our DFT code", "known_error": "In our tests on over 100 crystals, our DFT code's and VASP's mean charges of an element differed by 0.01 e in the median, and by about 0.3 e at most, in perchlorates, where our DFT code's match a calculation with all the electrons."}, "notes": ["Sites are numbered by element in the order of the structure's list, and are given only where an element's atoms differ by 0.05 e or more.", "A Bader charge is not an oxidation state: in a salt it's usually smaller, and in an alloy it also counts how the atoms share the space.", "Our own script averages the atoms' charges, and gives any maximum of the density on a bond between two like atoms of a non-metal or metalloid to those atoms."], "caution": "The crystal's structure or ground state is in some doubt; see the notes after the results.", "structure": {"cell": {"a": 14.242, "b": 16.889, "c": 5.686}, "sites": [["Ca", "8a", 0, 0, 0], ["Ca", "16b", 0.0045, 0.1669, 0.4563], ["As", "16b", 0.0831, 0.3312, 0.4636], ["As", "16b", 0.0889, 0.4949, 0.0034]], "relaxed_in": "r²SCAN+rVV10", "starting_structure": "a calculated one, made by putting other elements into a structure from the Materials Project or the Crystallography Open Database and relaxing it with the learned potential PET-OMat"}, "values": {"mean_charges_e": {"Ca": 1.42, "As": -1.07}, "charges_of_unlike_sites_e": {"As1": -1.29, "As2": -0.84}, "mean_basin_volumes_Å3": {"Ca": 14.2, "As": 32.1}}, "ground_state": {"method": "r²SCAN+rVV10", "program": "our DFT code", "energy_above_hull_meV_per_atom": 3, "magnetic_order": "none"}, "notes_on_the_results": {"notes": ["The remaining notes are on the crystal's structure and ground state.", "At its size, the gap in r²SCAN+rVV10 is typically 20 to 40% too narrow, by our tests, and can be under half the real one."]}, "run_times": {"this_property": ["Our DFT code, r²SCAN+rVV10 single point with Bader charges (14 atoms, 160 k-points): 18 s on 16 vCPUs (AMD EPYC)."]}}